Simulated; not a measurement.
{"formula": "Sr2SnSe4", "space_group": "P2_1/m", "property": "band gap", "method": {"name": "HSE06, without phonons or spin–orbit coupling, but for the values that name the coupling", "program": "dft", "known_error": "In our tests on 150 semiconductors to which it gave 1 to 4 eV, HSE06 missed the measured gap by 0.3 eV on average, and was up to about 1 eV too narrow in ionic ones."}, "notes": ["The change that spin–orbit coupling makes to the gap is from HSE06 made self-consistent with it."], "values": {"band_gap_eV": 2.19, "gap_type": "direct", "valence_top_at": "Γ", "conduction_bottom_at": "Γ", "least_direct_gap_eV": 2.19, "band_gap_with_spin_orbit_eV": 2.14, "least_direct_gap_with_spin_orbit_eV": 2.14}, "structure": {"cell": {"a": 7.216, "b": 7.162, "c": 8.464, "beta": 107.38}, "sites": [["Sr", "2e", 0.2281, 0.25, 0.0598], ["Sr", "2e", 0.2386, 0.25, 0.5574], ["Sn", "2e", 0.761, 0.25, 0.1914], ["Se", "2e", 0.567, 0.25, 0.8926], ["Se", "2e", 0.5715, 0.25, 0.3945], ["Se", "4f", 0.0048, 0.5129, 0.2543]], "relaxed_in": "r²SCAN+rVV10", "starting_structure": "a calculated one from the Alexandria database"}, "ground_state": {"method": "r²SCAN+rVV10", "program": "dft", "energy_above_hull_meV_per_atom": 51, "band_gap_eV": 1.73, "band_gap_with_spin_orbit_eV": 1.69, "magnetic_order": "none"}, "notes_on_the_results": {"notes": ["The remaining notes are on the crystal's structure and ground state.", "Another structure of this formula, one built by analogy with a form of Sr₂GeSe₄, in space group Ama2, lies 38 meV per atom below the crystal."]}, "run_times": {"this_property": ["HSE06 single point with band energies (14 atoms, 24 k-points, bands at 4 k-points): 44 s on 16 vCPUs (AMD EPYC).", "HSE06 single point (14 atoms, 12 k-points): 14 s on 16 vCPUs (AMD EPYC).", "HSE06+SOC single point (14 atoms, 12 k-points): 78 s on 16 vCPUs (AMD EPYC).", "Together these used 36 vCPU-minutes."]}}